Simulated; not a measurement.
{"formula": "CaSb2", "space_group": "P2_1/m", "property": "Seebeck coefficient against doping and temperature", "of": {"carriers": "electrons"}, "method": {"name": "Boltzmann equation at a constant relaxation time, on HSE06's bands with spin–orbit coupling, as our own script fitted them to its levels and r²SCAN's", "program": "The DFT code and BoltzTraP2 26.3.1", "known_error": "In our tests on five undoped semimetals at 300 K, it had the wrong sign in two, and missed the measured coefficients by 8 to 79 μV/K, while it gave another, Fe₂VAl, a false gap of about 1 eV. In later tests with the DFT code on ScAs and WSi₂, whose bands overlap by over 1 eV, it had the right signs, and missed their small coefficients by up to 7 μV/K. Our only test on a doped crystal whose bands overlap by over 0.1 eV in r²SCAN was Cu₃SbSe₄, which is really a semiconductor, and there it missed measured coefficients by up to 370 μV/K."}, "notes": ["BoltzTraP2 interpolated the bands from 590 k-points that symmetry leaves distinct, and misses further points near the edges by about 25 meV.", "Each mass is that of one parabolic band with as many electrons and the same conductivity or Seebeck coefficient. Those are of the electrons alone, and count the undoped crystal's own among them.", "While one sign of carrier conducts, the coefficient depends on how the relaxation time changes with energy, and not on its length. The second set of values has scattering in proportion to the density of states, which in doped crystals missed measurements by more, nearly always falling short, and sometimes had the wrong sign. Among undoped semimetals it had the measured sign in CoSi, NbP, NbAs, TaAs and ScAs, but on r²SCAN's bands not in Fe₂VAl.", "Doping only moves the Fermi level in the static crystal's bands, which is crude at 10²¹ per cm³. Phonon drag and polarons are left out, and whether the crystal can be so doped or so heated isn't calculated."], "caution": "Some of these results are doubtful; see the notes after them.", "structure": {"cell": {"a": 4.724, "b": 4.187, "c": 9.069, "beta": 106.37}, "sites": [["Ca", "2e", 0.0635, 0.25, 0.2148], ["Sb", "2e", 0.4825, 0.25, 0.8843], ["Sb", "2e", 0.7038, 0.25, 0.4824]], "relaxed_in": "r²SCAN+rVV10", "starting_structure": "a calculated one from the Materials Project"}, "values": {"seebeck_coefficient_microvolt_per_K": null}, "ground_state": {"method": "r²SCAN+rVV10", "program": "dft", "energy_above_hull_meV_per_atom": 0, "magnetic_order": "none"}, "notes_on_the_results": {"notes": ["The interpolation misses further points near the edges by about 25 meV, which is more than our check allows. So the figures are only a guide, and aren't counted as this crystal's values.", "The bands are r²SCAN's, corrected by a fit to HSE06's own levels at 84 k-points. Near the edges the fit misses a point that is left out of it by about 19 meV, on average.", "The bands have an overlap of 0.47 eV, against an overlap of 0.45 eV in r²SCAN with spin–orbit coupling. A narrow gap or an overlap can change much with the method, and these results with it. HSE06 was made self-consistent on a thin k-mesh, which can widen a narrow gap by about 0.05 eV.", "Within 0.3 eV of their bottom, the conduction bands have minima at a point near k = (0.05, 0.44, −0.25) (4 valleys) and at the zone-boundary point k = (0, 0.5, 0.5) (one valley, 0.05 eV higher). Here k is in the reciprocal axes of the conventional cell. Valleys with a barrier of under 15 meV between them count as one.", "If the real crystal has a gap, even HSE06 may leave it too narrow or closed, since the structure was relaxed without one, which can move the bonds that set it.", "The undoped crystal's own electrons and holes change the coefficient by 10 μV/K or more up to 10²⁰ per cm³ at 300 K, up to 10²¹ at 600 K and up to 10²¹ at 900 K, and the second set's often at heavier doping and lower temperature too. Those values hang on the overlap, and on giving electrons and holes the same relaxation time.", "The undoped values hang on the overlap, and the coefficient above all on the assumption that electrons and holes have the same relaxation time.", "The values without an axis are for grains of all orientations side by side. In so low a symmetry the axes are the conductivity's principal ones, which are found anew at each doping and temperature. It can conduct under 5% as well along the third as it does at best, so the coefficient there is of little use, and a few carriers of the other sign can set it.", "The highest power factor is sought among the dopings of 10¹⁷ to 10²¹ per cm³ that give the coefficient the carriers' own sign, and leave the Fermi level within 0.5 eV of the overlap. At 300, 600 and 900 K it is still rising at one of those limits. At 300, 600 and 900 K its coefficient is under 100 μV/K in size, so the carriers' own conduction of heat would leave a poor thermoelectric."]}, "run_times": {"this_property": ["r²SCAN single point, 2 runs (6 atoms): 7 s (48 k-points) and 19 s (528 k-points) on 4 vCPUs (AMD EPYC).", "r²SCAN single point with band energies, 2 runs (6 atoms, 270 k-points): 9 s (bands at 371 k-points) and 18 s (bands at 1,230 k-points) on 16 vCPUs (AMD EPYC).", "r²SCAN single point with band energies, 2 runs (6 atoms, 270 k-points): 14 s (bands at 37 k-points) and 21 s (bands at 62 k-points) on 4 vCPUs (AMD EPYC).", "r²SCAN+SOC single point with band energies, 8 runs (6 atoms, 320 k-points): from 15 s (bands at 15 k-points) to 31 s (bands at 149 k-points) on 16 vCPUs (AMD EPYC), summing to 3.1 min.", "Gaussian-process model of a hybrid's correction to the bands, 5 runs: 2 s each on 4 vCPUs (AMD EPYC), summing to 10 s.", "HSE06+SOC single point with band energies, 4 runs (6 atoms, 32 k-points, light settings): from 59 s (bands at 16 k-points) to 68 s (bands at 21 k-points) on 16 vCPUs (AMD EPYC), summing to 4.2 min.", "BoltzTraP2, band interpolation and Boltzmann transport (6 atoms, 7 bands, 590 irreducible k-points): 7 s on 4 vCPUs (AMD EPYC).", "BoltzTraP2, band interpolation and search for valleys (6 atoms, 7 bands, 590 irreducible k-points): 5 s on 4 vCPUs (AMD EPYC).", "Together these used 2.2 vCPU-hours."]}}